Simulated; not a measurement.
{"formula": "Mn2Ni4Zn3", "space_group": "P-3m1", "property": "relaxed structure and formation energy", "method": {"name": "r²SCAN", "program": "dft", "known_error": "On magnetic metals in our tests, it missed measured formation enthalpies by 0.08 eV per atom and volumes by 2% on average. Its competing phases and elements may have used any of our builds. Put on one zero, their energies agreed within 0.13 meV per atom in nine of ten, but about one magnetic run in fifty ended in another state."}, "notes": ["A learned potential took the relaxation's first steps, and DFT finished it. No distortion of lower symmetry was looked for, except any that an order of spins or orbitals brings, so the crystal may be unstable against one.", "The hull is built from a list of measured and predicted phases of these elements, in the same method. Most of those were relaxed by a learned potential and then loosely by DFT, which in a few left the potential's cell as it was.", "In our tests the cohesive energies of 22 transition metals missed by 0.4 eV per atom on average, and a compound carries its elements' errors in proportion.", "The states at the Fermi level are averaged over about 0.1 eV.", "A label such as Ni1 counts that element's sites, in the structure's order.", "The formation energy is relative to antiferromagnetic δ-Mn (lower in r²SCAN than its usual form), ferromagnetic fcc Ni and hcp Zn.", "Our list of phases has no other structure of this formula, so none was compared.", "r²SCAN can give a metal moments that are too large, or that the real one lacks, and can choose the wrong order."], "caution": "Some of these results are doubtful; see the notes after them.", "values": {"formation_energy_eV_per_atom": -0.233, "energy_above_hull_meV_per_atom": 31, "cohesive_energy_eV_per_atom": 3.51, "band_gap_eV": 0.0, "states_at_fermi_level_per_eV_per_atom": 0.37, "unenhanced_sommerfeld_coefficient_mJ_per_K2_per_mol_of_atoms": 0.87, "density_g_per_cm3": 8.29, "volume_Å3_per_atom": 12.04, "magnetic_order": "ferromagnetic", "kind_of_order_is_decided_in_this_method": true, "net_moment_μB_per_formula_unit": 9.24, "dimensions_of_bonding": 3, "is_polar": false, "nearest_neighbours_Å": {"Ni–Zn": 2.46, "Mn–Ni": 2.48}, "neighbours": {"Mn": "7 Ni (1 at 2.48, 3 at 2.49 and 3 at 2.50 Å) and 7 Zn (1 at 2.63, 3 at 2.86 and 3 at 2.87 Å)", "Ni1": "7 Zn (3 at 2.47, 1 at 2.50 and 3 at 2.95 Å), 3 Mn at 2.50 Å and 4 Ni (1 at 2.56 and 3 at 2.89 Å)", "Ni2": "4 Zn (1 at 2.46 and 3 at 2.49 Å), 4 Mn (1 at 2.48 and 3 at 2.49 Å) and 6 Ni (3 at 2.87 and 3 at 2.89 Å)", "Zn1": "8 Ni (6 at 2.49 and 2 at 2.50 Å) and 6 Mn at 2.87 Å", "Zn2": "7 Ni (1 at 2.46, 3 at 2.47 and 3 at 2.95 Å), 3 Zn at 2.55 Å and 4 Mn (1 at 2.63 and 3 at 2.86 Å)"}, "lowest_mixture_of_other_formulas": [{"formula": "MnNi2Zn", "space_group": "Fm-3m", "share_of_atoms": 0.697, "formation_energy_eV_per_atom": -0.28, "structure_is_from": "the Materials Project"}, {"formula": "Ni16Zn53", "space_group": "Cmce", "share_of_atoms": 0.207, "formation_energy_eV_per_atom": -0.201, "structure_is_from": "the Materials Project"}, {"formula": "MnNi", "space_group": "Pm-3m", "share_of_atoms": 0.096, "formation_energy_eV_per_atom": -0.292, "structure_is_from": "the Materials Project"}], "energy_above_that_mixture_meV_per_atom": 31}, "structure": {"cell": {"a": 4.066, "c": 7.568}, "sites": [["Mn", "2d", "1/3", "2/3", 0.2182], ["Ni", "2c", 0, 0, 0.3306], ["Ni", "2d", "1/3", "2/3", 0.891], ["Zn", "1a", 0, 0, 0], ["Zn", "2d", "1/3", "2/3", 0.5662]], "relaxed_in": "r²SCAN", "before_relaxation": {"source": "a calculated one from the Alexandria database", "space_group": "C2/m", "cell": {"a": 7.751, "b": 3.794, "c": 7.696, "beta": 102.13}, "sites": [["Mn", "4i", 0.3313, 0, 0.7825], ["Ni", "4i", 0.0043, 0, 0.3307], ["Ni", "4i", 0.334, 0, 0.1105], ["Zn", "2a", 0, 0, 0], ["Zn", "4i", 0.3369, 0, 0.4378]]}}, "notes_on_the_results": {"notes": ["The crystal's relaxation moved far from the starting structure.", "The crystal's relaxation began in space group C2/m with 9 atoms in the primitive cell, and ended within 0.03 Å of the higher symmetry of space group P-3m1."]}, "run_times": {"relaxation_and_ground_state": ["The learned potential PET-OMat, first guess at the structure, which DFT may not use (9 atoms): 7 s on 4 vCPUs (Intel Xeon).", "r²SCAN single point (9 atoms, 80 k-points, spin-polarised): 12 s on 4 vCPUs (AMD EPYC).", "r²SCAN single point, 16 runs (spin-polarised, light settings): from 10 s (9 atoms, 432 k-points) to 23 s (18 atoms, 242 k-points) on 16 vCPUs (AMD EPYC), summing to 4.0 min.", "r²SCAN relaxation, 8 runs (spin-polarised): from 19 s (9 atoms, 384 k-points, 6 steps) to 56 s (18 atoms, 432 k-points, 3 steps) on 16 vCPUs (AMD EPYC), summing to 5.0 min.", "r²SCAN single point with band energies, 2 runs (9 atoms, 864 k-points, bands at 287 k-points, spin-polarised): 28 to 29 s each on 16 vCPUs (AMD EPYC).", "Together these used 2.7 vCPU-hours."]}}